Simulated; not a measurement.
{"formula": "Pt", "space_group": "Fm-3m", "property": "surface energy and work function", "of": {"face": "(1 0 0)", "termination": "Pt, with Pt at 1.97 Å beneath it as cut"}, "method": {"name": "r²SCAN on a slab", "program": "dft", "known_error": "In our r²SCAN tests, work functions were 0.2 eV too low on average and up to 0.7 (37 faces of 16 crystals), and five elements' mean surface energies within 21% of measurement; compounds' are untested."}, "notes": ["The surface stress is rough: in our test on one face of a metal, it went from 0.8 to 1.9 N/m with the mesh and the thickness.", "The cut breaks 51.5 Pt–Pt (2.79 Å) bonds per nm², for the two new faces together.", "The slab is bare and stoichiometric. A learned potential (PET-OMat) chose its cut and starting positions, from which r²SCAN relaxed it. A reconstruction may have been missed, and no other thickness was tried.", "The values leave out spin–orbit coupling."], "caution": "The crystal's structure or ground state is in some doubt; see the notes after the results.", "values": {"surface_energy_J_per_m2": 2.09, "work_function_eV": 5.75, "tensile_surface_stress_averaged_over_directions_N_per_m": 3.4, "outer_atoms_move_out_from_slab_middle_A": {"Pt": -0.06}}, "measured": ["The measured work function is 5.65 eV, by photoelectric or contact-potential measurements, on a polycrystal (quoted by Nedrygailov et al., Scientific Reports, 2019).", "The measured work function is 5.75 ± 0.13 eV, on the (100) face (quoted by Patra et al., arXiv:1702.08515, 2017).", "The measured work function is 5.53 ± 0.13 eV, on the (110) face (quoted by Patra et al., arXiv:1702.08515, 2017).", "The measured work function is 5.91 eV, on the (111) face (quoted by Patra et al., arXiv:1702.08515, 2017).", "The measured work function is 5.12 eV, on the (331) face, on a single crystal (quoted by Tran et al., arXiv:1902.07811, 2019).", "The measured mean surface energy is 2.49 J/m², by extrapolating the liquid's surface tension to 0 K (quoted by Dannenberg et al., arXiv:0909.0420, 2009).", "A measured value depends on the face, and on how clean and flat the surface was.", "Measured on Pt (Fm-3m): mean surface energy 2.28 J/m² (solid at melting point).", "Measured on Pt (Fm-3m): mean surface energy 2.28 J/m² (polycrystal).", "Measured: work function 5.9 eV ((100) face).", "Measured: work function 5.8 eV (single crystal, (100) face, hex reconstructed surface).", "Measured: work function 5.84 eV ((100) face, relative to total-emission value 5.32 eV, field emission)."], "structure": {"cell": {"a": 3.94}, "sites": [["Pt", "4a", 0, 0, 0]], "relaxed_in": "r²SCAN", "starting_structure": "a measured one from the Crystallography Open Database", "slab": {"atoms": 8, "thickness_A": 15.8, "surface_cell": {"a": 2.79, "b": 2.79, "gamma": 90.0}}}, "ground_state": {"method": "r²SCAN", "program": "dft", "energy_above_hull_meV_per_atom": 0, "magnetic_order": "none"}, "notes_on_the_results": {"notes": ["The remaining notes are on the crystal's structure and ground state.", "Learned potentials relaxed some other structures of this formula and put them higher, and DFT didn't calculate them, so one may still be lower."]}, "run_times": {"this_property": ["The learned potential PET-OMat, screening and relaxations of candidate slabs, 3 runs (at most 112 atoms): from 16 s (1 face) to 44 s (7 faces) on 16 vCPUs, summing to 80 s.", "r²SCAN relaxation in a fixed cell, 2 runs (169 k-points, cell with vacuum): 31 s (7 atoms, 4 steps) and 81 s (8 atoms, 5 steps) on 4 vCPUs (Intel Xeon).", "r²SCAN relaxation in a fixed cell, 2 runs (cell with vacuum): 66 s (11 atoms, 130 k-points, 4 steps) and 2.7 min (22 atoms, 65 k-points, 5 steps) on 16 vCPUs (Intel Xeon).", "r²SCAN single point, 6 runs: from 6 s (1 atom, 11,600 k-points) to 76 s (11 atoms, 280 k-points, cell with vacuum) on 4 vCPUs, summing to 2.5 min.", "r²SCAN single point, 2 runs: 33 s (2 atoms, 6,580 k-points) and 43 s (22 atoms, 140 k-points, cell with vacuum) on 16 vCPUs.", "Together these used 2.0 vCPU-hours.", "These runs were for 4 cuts of its faces together."]}}